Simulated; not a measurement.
{"formula": "LaIrSi", "space_group": "P2_13", "property": "dilute substitutional solute", "of": {"solute": "Ga"}, "method": {"name": "r²SCAN supercell, relaxed in a fixed cell and corrected for its strain", "program": "dft", "known_error": "In pure non-magnetic metals, plain r²SCAN missed 22 measured heats of solution by 0.13 eV on average and up to 0.5, 32 changes of volume by 0.6 Å³ and up to 3.8, with transition metals' the worst, and 18 bindings with a vacancy by 0.07 eV and up to 0.2, and all three heats at saturation were 0.3 to 0.7 eV too high; no compound was checked."}, "notes": ["One atom of Ga took the place of one of Si or Ir or La in a supercell of 48 atoms that repeats every 11.1 Å, and the atoms were relaxed in the fixed cell. Each of three unlike sites was calculated.", "The values leave out spin–orbit coupling."], "caution": "The crystal's structure or ground state is in some doubt; see the notes after the results.", "structure": {"cell": {"a": 6.413}, "sites": [["La", "4a", 0.1114, 0.1114, 0.1114], ["Ir", "4a", 0.8245, 0.8245, 0.8245], ["Si", "4a", 0.4068, 0.4068, 0.4068]], "relaxed_in": "r²SCAN", "starting_structure": "a measured one from the Crystallography Open Database"}, "values": {"replaces": "Si", "heat_of_solution_from_its_element_eV": -0.71, "chemical_potential_of_the_replaced_atom_for_that_heat_from_its_element_eV": -1.7, "heat_of_solution_at_saturation_eV": 0.27, "change_of_volume_Å3_per_solute_atom": 4.0}, "ground_state": {"method": "r²SCAN", "program": "dft", "energy_above_hull_meV_per_atom": 0, "magnetic_order": "none"}, "notes_on_the_results": {"notes": ["Its heat of solution on Si is −0.71 eV, counted from α-Ga (space group Cmce), so dissolving it gives off heat. That is for the growth of the host that favours the solute most, with a chemical potential, counted from the element at 0 K, of −1.70 eV for Si, in equilibrium with solid LaIr from Alexandria. The heat would be −0.23 eV on Ir and 1.88 eV on La, in the growth that favours each. So those differences needn't be site preferences. The Ga prefers the site of Si to that of Ir by 1.16 eV where the host is grown poorest in Si, the site of Ir to that of Si by 0.08 eV where it is poorest in Ir, and the site of Si to that of Ir by 0.78 eV where it is poorest in La. At saturation the heat on Si is 0.27 eV, with chemical potentials, counted from the elements at 0 K, of −0.89 eV for Ga and −1.61 eV for Si, in equilibrium with solid LaGa₂ from the Materials Project, solid La₂Ir₂Ga from Alexandria and solid LaIr₂Si (structure by analogy). That heat depends on how stable solid La₂Ir₂Ga and solid LaIr₂Si really are, for which only a predicted structure was used. The higher the heat at saturation, the less dissolves.", "With the Ga on Si, relaxing moves the nearest atoms: 3 Ir by 0.11 Å outwards. The Ga stays on the site, and as nearest neighbours has 3 Ir at 2.45 Å. By the cell's stress and the host's bulk modulus, each atom of Ga would swell the crystal by 4.0 Å³, or 18% of a mean atom's volume. This state has no moments, and no run started with one on the solute.", "On Ir the Ga would change the volume by +2.6 Å³, and has 3 Si at 2.45 Å. On La it would change the volume by −9.0 Å³, ends 0.60 Å off the site, and has 4 Ir at 2.65 to 2.86 Å.", "No site between the atoms was calculated. Each cell was relaxed again after the Ga had been pushed 0.3 Å off its place, so that no symmetry could hold it. That gained no more than 0.02 eV. A lower form may still have been missed. Zero-point motion and the entropy of vibrations are left out.", "The remaining notes are on the crystal's structure and ground state.", "Learned potentials relaxed some other structures of this formula and put them higher, and DFT didn't calculate them, so one may still be lower."]}, "run_times": {"this_property": ["Choice of a supercell: 2 s on 16 vCPUs (AMD EPYC).", "r²SCAN single point, 9 runs: from 13 s (12 atoms, 864 k-points) to 2.7 min (48 atoms, 6×6×6 k-mesh) on 16 vCPUs (AMD EPYC), summing to 10 min.", "r²SCAN relaxation in a fixed cell, 9 runs (48 atoms, 3×3×3 k-mesh): from 33 s (4 steps) to 94 s (7 steps) on 16 vCPUs (AMD EPYC), summing to 8.4 min.", "Together these used 4.9 vCPU-hours.", "Its runs, timed or not, include those on the perfect crystal, but not any shared ones behind its elements' energies and its competing phases."]}}